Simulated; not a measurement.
{"formula": "Cr3RhP4", "space_group": "Pm", "property": "relaxed structure and formation energy", "method": {"name": "r²SCAN", "program": "dft", "known_error": "On magnetic metals in our tests, it missed measured formation enthalpies by 0.08 eV per atom and volumes by 2% on average. Its competing phases and elements may have used any of our builds. Put on one zero, their energies agreed within 0.13 meV per atom in nine of ten, but about one magnetic run in fifty ended in another state."}, "notes": ["A learned potential took the relaxation's first steps, and DFT finished it. No distortion of lower symmetry was looked for, except any that an order of spins or orbitals brings, so the crystal may be unstable against one.", "The hull is built from a list of measured and predicted phases of these elements, in the same method. Most of those were relaxed by a learned potential and then loosely by DFT, which in a few left the potential's cell as it was.", "In our tests the cohesive energies of 22 transition metals missed by 0.4 eV per atom on average, and a compound carries its elements' errors in proportion.", "The states at the Fermi level are averaged over about 0.1 eV.", "A label such as Cr1 counts that element's sites, in the structure's order.", "Our list of phases has no other structure of this formula, so none was compared.", "r²SCAN puts the magnetic metals Cr, Fe and Co too low in energy beside many of their compounds, so one that has been made can seem unstable, most of all where that element is among its competing phases. In our tests, the formation energies of CoSb, Co₂P, Zr₂Co, HfCo₂, FeGe, FeSi and Cr₃Si lay about 0.1 to 0.2 eV per atom above measured ones, but those of Pt's alloys with Cr or Fe (CrPt₃, FePt, FePt₃ and Fe₃Pt) lay about as far below.", "r²SCAN can give a metal moments that are too large, or that the real one lacks, and can choose the wrong order."], "caution": "Some of these results are doubtful; see the notes after them.", "values": {"formation_energy_eV_per_atom": -0.58, "energy_above_hull_meV_per_atom": 46, "cohesive_energy_eV_per_atom": 4.26, "band_gap_eV": 0.0, "states_at_fermi_level_per_eV_per_atom": 0.48, "unenhanced_sommerfeld_coefficient_mJ_per_K2_per_mol_of_atoms": 1.14, "density_g_per_cm3": 5.79, "volume_Å3_per_atom": 13.71, "magnetic_order": "ferrimagnetic", "kind_of_order_is_decided_in_this_method": true, "net_moment_μB_per_formula_unit": 2.97, "dimensions_of_bonding": 3, "is_polar": true, "nearest_neighbours_Å": {"Cr–P": 2.33, "Rh–P": 2.41}, "neighbours": {"Cr1 and Cr3": "6 P at 2.33 to 2.50 Å, 2 Cr at 2.72 to 2.96 Å and 2 Rh at 2.72 to 3.01 Å [CrP₆ octahedron, angles 70 to 104°]", "Cr2": "6 P at 2.37 to 2.44 Å and 4 Cr (2 at 2.72 and 2 at 2.96 Å) [CrP₆ octahedron, angles 71 to 103°]", "Rh": "6 P at 2.41 to 2.47 Å and 4 Cr (1 at 2.72, 1 at 2.75 and 2 at 3.01 Å) [RhP₆ octahedron, angles 72 to 104°]", "P1": "4 Cr (2 at 2.40 and 2 at 2.44 Å), 2 Rh at 2.47 Å and 2 P at 2.80 Å", "P2": "4 Cr (1 at 2.37, 1 at 2.40 and 2 at 2.45 Å) and 2 Rh at 2.41 Å", "P3": "5 Cr (1 at 2.33, 2 at 2.40 and 2 at 2.44 Å) and 1 Rh at 2.46 Å", "P4": "5 Cr (2 at 2.39, 1 at 2.44 and 2 at 2.50 Å), 1 Rh at 2.42 Å and 2 P at 2.80 Å"}, "shortest_distances_of_other_pairs_Å": {"Rh–Rh": 3.45}, "lowest_mixture_of_other_formulas": [{"formula": "CrP", "space_group": "Pnma", "share_of_atoms": 0.75, "formation_energy_eV_per_atom": -0.571, "structure_is_from": "the Materials Project"}, {"formula": "RhP2", "space_group": "P2_1/c", "share_of_atoms": 0.125, "formation_energy_eV_per_atom": -0.741, "structure_is_from": "the Materials Project"}, {"formula": "Rh2P", "space_group": "Fm-3m", "share_of_atoms": 0.125, "formation_energy_eV_per_atom": -0.844, "structure_is_from": "the Materials Project"}], "energy_above_that_mixture_meV_per_atom": 46}, "structure": {"cell": {"a": 5.345, "b": 3.447, "c": 5.954, "beta": 90.33}, "sites": [["Cr", "1a", 0, 0, 0], ["Cr", "1a", 0.5, 0, 0.0846], ["Cr", "1b", 0.5188, 0.5, 0.4892], ["Rh", "1b", 0.0168, 0.5, 0.586], ["P", "1a", 0.3163, 0, 0.715], ["P", "1a", 0.8147, 0, 0.3668], ["P", "1b", 0.2091, 0.5, 0.2111], ["P", "1b", 0.6937, 0.5, 0.8681]], "relaxed_in": "r²SCAN", "before_relaxation": {"source": "a calculated one, made by putting other elements into a structure from the Materials Project or the Crystallography Open Database and relaxing it with the learned potential PET-OMat", "space_group": "Pm", "cell": {"a": 5.399, "b": 3.131, "c": 6.039, "beta": 90.08}, "sites": [["Cr", "1a", 0, 0, 0], ["Cr", "1a", 0.4985, 0, 0.094], ["Cr", "1b", 0.5144, 0.5, 0.4838], ["Rh", "1b", 0.0123, 0.5, 0.5959], ["P", "1a", 0.3271, 0, 0.7285], ["P", "1a", 0.8083, 0, 0.3531], ["P", "1b", 0.2027, 0.5, 0.2202], ["P", "1b", 0.6873, 0.5, 0.8589]]}}, "notes_on_the_results": {"notes": ["Through its 6 P, Cr1 shares faces with 2 Cr, edges with 2 Cr and 4 Rh, and corners with 12 Cr (Cr–P–Cr 123 to 135°). Through its 6 P, Cr2 shares faces with 2 Cr, edges with 6 Cr, and corners with 4 Cr (Cr–P–Cr 128 to 130°) and 8 Rh. Through its 6 P, Cr3 shares faces with 2 Rh, edges with 6 Cr, and corners with 8 Cr (Cr–P–Cr 123 to 135°) and 4 Rh. Through its 6 P, Rh shares faces with 2 Cr, edges with 4 Cr and 2 Rh, and corners with 12 Cr.", "The formation energy is relative to antiferromagnetic bcc Cr, fcc Rh and black P (measured enthalpies usually start from red P or else from white P, which lies higher).", "Against the structure on which the magnetic orders were first compared, the lowest one's relaxation strains the crystal by up to 1.5% and shifts atoms by up to 0.09 Å."]}, "run_times": {"relaxation_and_ground_state": ["The learned potential PET-OMat, first guess at the structure, which DFT may not use (8 atoms): 6 s on 4 vCPUs (Intel Xeon).", "r²SCAN single point, 2 runs (8 atoms): 13 s (90 k-points, spin-polarised) and 14 s (400 k-points, light settings) on 4 vCPUs (AMD EPYC).", "r²SCAN single point, 34 runs (spin-polarised): from 8 s (8 atoms, 400 k-points, light settings) to 37 s (16 atoms, 396 k-points) on 16 vCPUs (AMD EPYC), summing to 9.9 min.", "r²SCAN relaxation, 5 runs (spin-polarised): from 11 s (8 atoms, 336 k-points, 3 steps) to 54 s (16 atoms, 180 k-points, 8 steps) on 16 vCPUs (AMD EPYC), summing to 2.8 min.", "r²SCAN single point with band energies (8 atoms, 784 k-points, bands at 527 k-points, spin-polarised): 28 s on 16 vCPUs (AMD EPYC).", "Together these used 3.5 vCPU-hours."]}}